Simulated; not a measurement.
{"formula": "HfFeH3", "space_group": "Cmcm", "property": "electric field gradients and quadrupole couplings", "method": {"name": "r²SCAN", "program": "dft", "known_error": "In our tests on 74 crystals, none a known magnet or with a U, 83 quadrupole couplings lay typically 10% from the measured ones, but small ones can be far off, and in four salts with nearly degenerate d orbitals Fe's Mössbauer splittings were mostly 1.6 to 3 times too large."}, "notes": ["The gradients are for atoms at rest. Vzz is the tensor's principal value of largest size. A coupling is the size of eQVzz/h, for the isotope's tabulated quadrupole moment Q (Stone, IAEA, INDC(NDS)-0833, 2021). A site's number counts its element's sites in the structure's order.", "Spin–orbit coupling is left out, which can move the gradients at and beside Hf. In our tests it moved some heavy elements' by next to nothing, and Bi's in Bi₂Se₃ by over half.", "The gradients are those of the magnetic state, whose order, uneven filling of the orbitals or slight distortion can give a site a gradient or an asymmetry that the structure's symmetry forbids. Where it makes a site's atoms differ, the largest is given. An NQR line leaves out the hyperfine field of that order, which would split it.", "Our tests had no ²H.", "The remaining notes are on the crystal's structure and ground state.", "r²SCAN can choose the wrong magnetic order, or give one to a crystal that really has none.", "r²SCAN puts the magnetic metals Cr, Fe and Co too low in energy beside many of their compounds, so this crystal's energy above the hull may be too high."], "caution": "The crystal's structure or ground state is in some doubt; see the notes after the results.", "values": {"sites": {"Hf": {"Vzz_1e21_V_per_m2": -7.2, "asymmetry": 0.78, "isotope": "177Hf", "quadrupole_coupling_size_MHz": 586, "highest_NQR_line_MHz": 117}, "Fe": {"Vzz_1e21_V_per_m2": -0.85, "asymmetry": 0.14}, "H1": {"Vzz_1e21_V_per_m2": 0.51, "asymmetry": 0.4, "Vzz_axis": "along a (towards a neighbouring Fe)", "isotope": "2H", "quadrupole_coupling_size_MHz": 0.035, "highest_NQR_line_MHz": 0.03}, "H2": {"Vzz_1e21_V_per_m2": 0.67, "asymmetry": 0.01, "Vzz_axis": "towards a neighbouring Fe", "isotope": "2H", "quadrupole_coupling_size_MHz": 0.046, "highest_NQR_line_MHz": 0.035}}}, "structure": {"cell": {"a": 3.486, "b": 10.333, "c": 4.307}, "sites": [["Hf", "4c", 0, 0.1254, 0.25], ["Fe", "4c", 0, 0.417, 0.25], ["H", "4c", 0, 0.9176, 0.25], ["H", "8f", 0, 0.3087, 0.5081]], "relaxed_in": "r²SCAN", "starting_structure": "a calculated one, made by putting other elements into a structure from the Materials Project or the Crystallography Open Database and relaxing it with the learned potential PET-OMat"}, "ground_state": {"method": "r²SCAN", "program": "dft", "energy_above_hull_meV_per_atom": 34, "magnetic_order": "antiferromagnetic"}, "notes_on_the_results": {"notes": ["The remaining notes are on the crystal's structure and ground state.", "Calculated moments can open a gap as narrow as this crystal's in one that is really a metal, as r²SCAN's do in TaSe₂, though a real gap may also be wider."]}, "run_times": {"this_property": ["r²SCAN single point with electric field gradients (20 atoms, 240 k-points, spin-polarised): 32 s on 16 vCPUs (Intel Xeon)."]}}